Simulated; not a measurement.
{"formula": "V7Sn", "space_group": "I4/mmm", "property": "magnetic moments under pressure", "method": {"name": "r²SCAN, from cells of slightly less and more volume with the shape and atoms relaxed, at 0 K", "program": "dft", "known_error": "In our tests of r²SCAN on three strongly magnetic metals, the net moment's fall with pressure was within 12% of the measured one in two of them, but three times too small in YFe₂, and in 29 crystals whose d ln m/d ln V was 1 or more, another meta-GGA found no magnetic order in half, and typically differed by a factor of two in the rest."}, "notes": ["The values leave out spin–orbit coupling.", "The remaining notes are on the crystal's structure and ground state.", "r²SCAN can give a metal moments that are too large, or that the real one lacks, and can choose the wrong order."], "caution": "The crystal's structure or ground state is in some doubt; see the notes after the results.", "structure": {"cell": {"a": 4.309, "c": 12.468}, "sites": [["V", "2a", 0, 0, 0], ["V", "4e", 0, 0, 0.248], ["V", "8g", 0, 0.5, 0.1378], ["Sn", "2b", 0, 0, 0.5]], "relaxed_in": "r²SCAN", "starting_structure": "a calculated one from the Alexandria database"}, "values": {"log_moment_slope_with_log_volume": 5.48, "hydrostatic_bulk_modulus_GPa": 142}, "ground_state": {"method": "r²SCAN", "program": "dft", "energy_above_hull_meV_per_atom": 10, "magnetic_order": "ferrimagnetic", "kind_of_order_is_decided_in_this_method": false}, "notes_on_the_results": {"notes": ["With 2% less and more volume (steps of 0.02 in ln V), and the shape and atoms relaxed, in the same magnetic order, the pressure changes by +3.05 and −2.65 GPa, which is a bulk modulus of 142 GPa. Each 1% of volume changes a by 0.30% and c by 0.40%.", "The integral of the spin density's size, which is 0.80 μB per atom, changes by −10.53% when squeezed and by +11.40% when stretched, so d ln m/d ln V is 5.48. The net moment changes by −0.140 and +0.210 μB per formula unit.", "The remaining notes are on the crystal's structure and ground state.", "The magnetic order is undecided, since most of the net moment is that of V spins, alone or in chains or layers, on which the other spins' couplings largely cancel, and no order was obtained that differs only in that these alternate.", "In its magnetic order, a distortion strains the crystal by up to 0.4%, which is averaged out in the structure that is given."]}, "run_times": {"this_property": ["r²SCAN relaxation in a fixed cell, 8 runs (8 atoms, 768 k-points, spin-polarised): from 23 s to 2.1 min (both of those: 3 steps) on 16 vCPUs (AMD EPYC), summing to 5.5 min."]}}